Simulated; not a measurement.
{"material": "amorphous SiO₂/largely crystalline HfO₂ with an oxide layer of 75% Na and 25% Tb", "family": "dipole layers between amorphous silica and largely crystalline hafnia", "design": {"dopant": "Na", "codopant": "Tb", "share": 25}, "added_cations_1e14_per_cm2": {"Na": 5.44, "Tb": 1.81}, "method": "Learned potentials made this structure. NEP89 quenched the two films, and PET-MAD relaxed them, and then, with every mass set to 25 u, melted the middle of the stack at 5000 K, held it at 3200 K for 4.5 ps, cooled it to 1400 K in 9 ps and then to 100 K, and relaxed it. r²SCAN in our DFT code at 500 eV (PAW, Γ point, dipole correction) then relaxed it for up to 12 steps, towards 0.12 eV/Å. Atoms tagged 0 stayed where the potentials put them, and those tagged 2 moved as one body. The undoped stacks' and crystalline oxides' values were calculated beforehand in our DFT code, with the same PAW files. A threshold shift is the vacuum step of a blank, which is the same stack with a layer of HfO₂, less this stack's. The learned potential is poor for open 4f shells, so it melted Y in place of Tb, and only the DFT relaxation tells the two apart. There Tb is trivalent, with its 4f electrons held in the core, so their levels are left out of the gap.", "check_against_measurements": "This method missed its check: for six elements, differences between mean shifts were 0.32 V off, where 0.25 was allowed and predicting no change gives 0.44. That supports a large change's direction, and not its size. The other quantities are unchecked. No measured shift was compared for Na. No measured shift was compared for Tb.", "limits": "There is no silicon channel, gate metal or fixed charge, and the layer was put at the interface by hand. The potentials have no explicit long-range electrostatics. PET-MAD's energies favour large dipoles more than r²SCAN's do, so it probably exaggerates differences between layers. The slab's free faces can set its gap. The melt's height is fixed by an assumed volume for each oxide, which the added thickness mostly repeats.", "note": "This is one small glass. Its step scatters from glass to glass by 0.6 to 1.2 V, depending on the layer, so only the mean of many is a prediction. A state's shares are as our DFT code divides it among the atoms, and another division would give other shares.", "caution": "Some of these results are doubtful; see the notes after them.", "zero_of_the_shifts": "The blank only adds HfO₂ to HfO₂, which should shift nothing, yet its vacuum step lies 0.26 ± 0.05 V from that of the stack with no layer, for an unknown cause. So the zero of these shifts is unsure by about that much, and those from the blank were mostly more negative than the measured ones.", "threshold_shift_of_all_cells_V": {"mean": -1.317, "standard_error": 0.083, "cells": 126, "mean_from_the_stack_with_no_layer": -1.059}, "r2SCAN": {"vacuum_step_hafnia_less_silica_eV": -0.362, "slab_gap_eV": 4.217, "highest_filled_state_shares": {"Si": 0.0, "O": 0.94, "Hf": 0.03, "Na": 0.01, "Tb": 0.01}, "lowest_empty_state_shares": {"Si": 0.14, "O": 0.62, "Hf": 0.08, "Na": 0.14, "Tb": 0.02}, "threshold_shift_V": -1.147, "largest_force_left_eV_per_angstrom": 0.087, "dopants": {"Na": {"effective_coordination_number": 4.02, "oxygen_bond_angstrom": 2.374, "share_of_its_oxygens_on_Si": 0.68, "share_of_its_oxygens_on_Hf": 0.42}, "Tb": {"effective_coordination_number": 4.85, "oxygen_bond_angstrom": 2.276, "share_of_its_oxygens_on_Si": 0.64, "share_of_its_oxygens_on_Hf": 0.55}}, "Si_O_Si_bridges": 42, "oxygens_on_one_Si": 12, "O_O_bonds": 0}, "structure_from_the_learned_potentials": {"cell_angstrom": [10.5, 10.5, 29.0], "elements": "Si O O O O O O Si O Si O O Si O Si Si O O O O O O O Si O Si Si Si O Si O O Si O Si O O O Si Si O O O O O O Si Si O O O O O O Si Si O O O O O Si Si O O O O Si O Si O Si O Hf Hf O Hf Hf Hf O O Hf Hf O O Hf Hf O Hf O O O O O O O Hf O Hf Hf O O O Hf O O O O O O Hf O O Hf O O O Hf O O O Hf O O O Hf O Hf O O O O O O O Hf Hf O Hf Hf O O O O Na O O O Na O O Na Tb Na Na O Na Tb", "tags": "00010101010100010110011010101001110000010110100111100011001011001011111012222121222122121121212221111221221122111111122222211221112121211221211111111111111111", "positions_angstrom": [[4.192, 7.309, 6.562], [10.113, 2.678, 7.238], [5.676, 0.878, 5.44], [2.019, 1.958, 14.227], [7.445, 2.252, 6.946], [4.35, 8.012, 12.626], [2.158, 2.069, 6.717], [5.494, 8.962, 11.962], [2.629, 6.923, 6.335], [2.21, 3.103, 15.352], [1.363, 6.406, 8.663], [2.415, 5.186, 10.836], [7.486, 5.762, 8.897], [6.693, 7.176, 8.784], [5.198, 10.013, 6.26], [8.318, 0.31, 10.068], [8.448, 8.192, 6.696], [7.864, 5.418, 10.458], [1.999, 7.676, 11.053], [10.499, 6.681, 6.295], [5.989, 3.708, 5.573], [3.919, 3.27, 10.119], [2.307, 9.572, 12.858], [3.377, 1.341, 7.513], [8.996, 7.645, 11.362], [1.363, 6.176, 7.035], [8.718, 8.954, 12.266], [5.959, 2.256, 6.323], [5.134, 0.054, 12.393], [1.162, 3.162, 7.399], [6.44, 9.789, 7.281], [2.181, 6.905, 13.599], [1.385, 6.309, 10.296], [9.237, 10.277, 11.306], [8.837, 1.728, 7.543], [5.156, 6.067, 6.203], [8.263, 9.516, 9.099], [6.666, 4.734, 7.943], [5.213, 7.354, 9.4], [2.14, 6.184, 15.086], [4.788, 8.552, 5.656], [4.318, 4.579, 12.367], [4.813, 5.935, 10.109], [4.737, 2.256, 7.423], [6.933, 0.655, 10.801], [1.644, 3.34, 8.954], [6.424, 5.077, 6.349], [6.411, 1.178, 12.237], [9.486, 9.156, 13.607], [6.079, 2.74, 11.914], [2.502, 4.601, 14.688], [8.926, 6.031, 8.213], [8.643, 1.626, 9.151], [3.774, 10.405, 6.929], [5.303, 3.549, 13.11], [9.028, 6.026, 11.515], [4.245, 7.67, 8.16], [7.83, 5.786, 5.848], [5.241, 8.644, 10.38], [1.404, 4.589, 6.712], [3.288, 6.804, 16.054], [2.679, 8.033, 12.583], [8.938, 6.659, 6.703], [8.978, 0.225, 6.931], [0.788, 3.25, 16.106], [2.813, 1.052, 9.01], [0.003, 5.705, 10.85], [2.509, 2.397, 9.968], [1.834, 1.886, 11.286], [3.959, 4.741, 10.79], [7.033, 8.843, 12.426], [8.029, 9.513, 7.489], [5.839, 6.903, 17.519], [9.423, 1.493, 23.133], [4.175, 9.326, 22.032], [0.676, 7.887, 23.556], [5.924, 1.491, 23.133], [0.623, 3.301, 18.074], [9.423, 6.742, 23.132], [4.213, 9.562, 19.994], [2.425, 8.21, 21.739], [7.673, 9.329, 22.035], [2.424, 6.739, 23.129], [3.994, 6.837, 19.175], [0.67, 5.446, 23.498], [0.674, 4.076, 22.03], [9.447, 5.706, 19.507], [7.669, 5.449, 23.505], [3.918, 3.116, 18.214], [0.598, 4.307, 19.94], [7.675, 2.641, 23.559], [5.952, 9.452, 17.785], [5.924, 2.962, 21.744], [2.013, 1.944, 18.647], [7.675, 7.89, 23.56], [4.173, 7.887, 23.558], [7.672, 4.079, 22.033], [3.489, 2.731, 16.292], [7.531, 8.137, 17.886], [5.933, 0.152, 19.417], [4.33, 9.46, 15.523], [2.424, 2.959, 21.738], [4.172, 2.638, 23.558], [2.545, 0.098, 19.347], [7.669, 0.2, 23.508], [9.412, 0.24, 21.548], [2.62, 9.331, 17.824], [9.626, 1.951, 18.278], [0.676, 2.638, 23.557], [2.419, 0.235, 21.547], [2.336, 5.839, 19.497], [7.708, 6.77, 19.339], [0.636, 9.967, 19.823], [6.846, 2.463, 15.086], [4.415, 1.406, 19.051], [6.605, 1.777, 16.857], [5.774, 4.132, 17.912], [0.674, 9.326, 22.031], [9.422, 8.214, 21.744], [5.919, 0.239, 21.548], [0.67, 0.197, 23.5], [4.174, 4.077, 22.031], [2.42, 5.485, 21.546], [7.471, 1.476, 19.366], [8.206, 3.594, 15.918], [5.924, 6.739, 23.132], [5.918, 5.488, 21.546], [5.769, 5.701, 19.253], [7.658, 9.443, 19.902], [8.31, 7.293, 16.279], [4.174, 0.196, 23.503], [6.234, 4.274, 14.211], [5.925, 8.212, 21.744], [4.144, 4.343, 19.917], [9.411, 5.489, 21.547], [4.215, 8.345, 17.109], [7.778, 3.066, 18.066], [9.423, 2.963, 21.744], [2.424, 1.49, 23.13], [9.254, 0.204, 19.311], [4.173, 5.445, 23.502], [9.063, 9.544, 17.709], [7.678, 4.26, 19.826], [2.379, 4.54, 17.988], [1.555, 3.784, 12.58], [0.664, 6.314, 15.679], [9.425, 4.601, 17.859], [4.866, 2.253, 14.025], [0.548, 8.234, 17.317], [8.981, 5.519, 13.032], [0.599, 6.822, 19.167], [5.163, 5.437, 15.865], [3.593, 0.396, 14.179], [8.324, 9.57, 15.331], [0.422, 0.501, 12.992], [7.339, 1.133, 13.583], [2.139, 10.054, 10.552], [9.158, 5.578, 15.298]]}, "structure_after_r2SCAN": {"cell_angstrom": [10.5, 10.5, 29.0], "elements": "Si O O O O O O Si O Si O O Si O Si Si O O O O O O O Si O Si Si Si O Si O O Si O Si O O O Si Si O O O O O O Si Si O O O O O O Si Si O O O O O Si Si O O O O Si O Si O Si O Hf Hf O Hf Hf Hf O O Hf Hf O O Hf Hf O Hf O O O O O O O Hf O Hf Hf O O O Hf O O O O O O Hf O O Hf O O O Hf O O O Hf O O O Hf O Hf O O O O O O O Hf Hf O Hf Hf O O O O Na O O O Na O O Na Tb Na Na O Na Tb", "tags": "00010101010100010110011010101001110000010110100111100011001011001011111012222121222122121121212221111221221122111111122222211221112121211221211111111111111111", "positions_angstrom": [[4.192, 7.309, 6.562], [10.113, 2.678, 7.238], [5.676, 0.878, 5.44], [1.262, 2.066, 14.006], [7.445, 2.252, 6.946], [3.97, 8.168, 12.548], [2.158, 2.069, 6.717], [5.196, 9.038, 11.934], [2.629, 6.923, 6.335], [1.454, 3.233, 15.104], [1.363, 6.406, 8.663], [2.305, 5.277, 10.843], [7.486, 5.762, 8.897], [6.693, 7.176, 8.784], [5.198, 10.013, 6.26], [8.197, 0.32, 10.068], [8.448, 8.192, 6.696], [7.794, 5.343, 10.433], [1.757, 7.809, 10.919], [10.499, 6.681, 6.295], [5.989, 3.708, 5.573], [3.874, 3.348, 10.133], [1.839, 9.71, 12.694], [3.377, 1.341, 7.513], [8.669, 7.593, 11.449], [1.363, 6.176, 7.035], [8.401, 8.922, 12.321], [5.959, 2.256, 6.323], [4.833, 0.148, 12.214], [1.162, 3.162, 7.399], [6.44, 9.789, 7.281], [1.7, 7.06, 13.418], [1.263, 6.374, 10.279], [9.005, 10.241, 11.37], [8.837, 1.728, 7.543], [5.156, 6.067, 6.203], [8.263, 9.516, 9.099], [6.666, 4.734, 7.943], [5.213, 7.354, 9.4], [1.555, 6.278, 14.86], [4.788, 8.552, 5.656], [4.264, 4.777, 12.336], [4.761, 5.949, 10.063], [4.737, 2.256, 7.423], [6.784, 0.712, 10.721], [1.644, 3.34, 8.954], [6.424, 5.077, 6.349], [6.161, 1.195, 12.141], [9.128, 9.111, 13.683], [5.927, 2.784, 11.89], [1.818, 4.692, 14.404], [8.926, 6.031, 8.213], [8.643, 1.626, 9.151], [3.774, 10.405, 6.929], [5.129, 3.637, 13.037], [8.884, 5.981, 11.53], [4.245, 7.67, 8.16], [7.83, 5.786, 5.848], [5.189, 8.637, 10.366], [1.404, 4.589, 6.712], [2.742, 6.827, 15.819], [2.305, 8.194, 12.475], [8.938, 6.659, 6.703], [8.978, 0.225, 6.931], [0.021, 3.46, 15.844], [2.813, 1.052, 9.01], [-0.128, 5.786, 10.832], [2.527, 2.408, 9.966], [1.817, 1.934, 11.276], [3.846, 4.832, 10.778], [6.714, 8.888, 12.499], [8.029, 9.513, 7.489], [5.1, 6.977, 17.34], [8.64, 1.478, 22.883], [3.392, 9.312, 21.782], [-0.106, 7.873, 23.306], [5.141, 1.476, 22.883], [-0.104, 3.304, 17.856], [8.64, 6.728, 22.882], [3.454, 9.562, 19.721], [1.642, 8.195, 21.489], [6.89, 9.314, 21.785], [1.642, 6.724, 22.879], [3.24, 6.837, 18.988], [-0.112, 5.432, 23.248], [-0.109, 4.061, 21.78], [8.707, 5.743, 19.281], [6.886, 5.434, 23.255], [3.213, 3.131, 17.943], [-0.159, 4.303, 19.686], [6.892, 2.627, 23.309], [5.232, 9.498, 17.515], [5.142, 2.947, 21.494], [1.261, 1.926, 18.331], [6.892, 7.876, 23.31], [3.391, 7.873, 23.308], [6.89, 4.064, 21.783], [2.722, 2.76, 16.013], [6.792, 8.129, 17.714], [5.158, 0.178, 19.162], [3.601, 9.613, 15.273], [1.641, 2.944, 21.488], [3.389, 2.624, 23.308], [1.778, 0.1, 19.094], [6.886, 0.185, 23.258], [8.629, 0.225, 21.298], [1.864, 9.353, 17.551], [8.908, 1.967, 18.17], [-0.106, 2.623, 23.307], [1.637, 0.22, 21.297], [1.593, 5.831, 19.257], [6.95, 6.77, 19.168], [-0.126, 9.949, 19.574], [6.292, 2.312, 15.067], [3.632, 1.432, 18.851], [5.74, 1.79, 16.816], [5.036, 4.196, 17.681], [-0.108, 9.311, 21.781], [8.64, 8.199, 21.494], [5.136, 0.224, 21.298], [-0.112, 0.182, 23.25], [3.391, 4.062, 21.78], [1.638, 5.47, 21.296], [6.74, 1.465, 19.235], [7.705, 3.276, 15.911], [5.142, 6.725, 22.882], [5.135, 5.473, 21.296], [4.999, 5.731, 19.045], [6.879, 9.423, 19.642], [7.699, 7.131, 16.236], [3.392, 0.182, 23.253], [6.023, 4.253, 14.225], [5.142, 8.198, 21.494], [3.371, 4.329, 19.665], [8.629, 5.474, 21.297], [3.5, 8.459, 16.843], [7.05, 3.029, 17.97], [8.641, 2.949, 21.494], [1.641, 1.475, 22.88], [8.501, 0.186, 19.089], [3.391, 5.431, 23.252], [8.279, 9.594, 17.447], [6.927, 4.266, 19.612], [1.647, 4.535, 17.746], [0.866, 3.847, 12.283], [0.101, 6.442, 15.494], [8.708, 4.636, 17.642], [4.448, 2.398, 13.864], [-0.215, 8.248, 17.041], [8.852, 5.328, 12.977], [-0.146, 6.838, 18.949], [4.694, 5.536, 15.651], [3.01, 0.662, 13.932], [7.656, 9.391, 15.178], [-0.173, 0.449, 13.269], [6.952, 1.04, 13.561], [1.408, 10.24, 10.515], [8.691, 5.366, 15.305]]}, "notes_on_the_results": {"known_limit": "Where our DFT code holds a lanthanide's 4f shell in the core, it uses pslibrary's PAW files with an added f projector. That projector was set by agreement with VASP, so a repeat in VASP isn't wholly independent. "}, "run_times": ["melt and quench of 2 cells with the learned potential PET-MAD, 64 runs (158 atoms): 2,491 to 6,196 s each on 4 vCPUs (AMD EPYC, Intel Xeon).", "r²SCAN relaxation in our DFT code, 127 runs (158 atoms): 100 to 1,220 s each on 16 vCPUs (AMD EPYC, Intel Xeon).", "HSE06 single point in our DFT code, 4 runs (158 atoms): 748 to 918 s each on 16 vCPUs (Intel Xeon)."]}